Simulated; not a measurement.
{"formula": "ZrNb2Si2", "space_group": "P4/mbm", "property": "relaxed structure and formation energy", "method": {"name": "r²SCAN", "program": "dft", "known_error": "On alloys and other crystals with few anions or none in our tests, it missed measured formation enthalpies by 0.05 eV per atom and volumes by 1.5% on average. Its competing phases and elements may have used any of our builds. Put on one zero, their energies agreed within 0.13 meV per atom in nine of ten, but about one magnetic run in fifty ended in another state."}, "notes": ["A learned potential took the relaxation's first steps, and DFT finished it. No distortion of lower symmetry was looked for, except any that an order of spins or orbitals brings, so the crystal may be unstable against one.", "The hull is built from a list of measured and predicted phases of these elements, in the same method. Most of those were relaxed by a learned potential and then loosely by DFT, which in a few left the potential's cell as it was.", "In our tests the cohesive energies of 22 transition metals missed by 0.4 eV per atom on average, and a compound carries its elements' errors in proportion.", "The states at the Fermi level are averaged over about 0.1 eV.", "The formation energy is relative to ω-Zr (lower in r²SCAN than its usual form), bcc Nb and diamond Si.", "Our list of phases has no other structure of this formula, so none was compared."], "values": {"formation_energy_eV_per_atom": -0.787, "energy_above_hull_meV_per_atom": 65, "cohesive_energy_eV_per_atom": 6.36, "band_gap_eV": 0.0, "states_at_fermi_level_per_eV_per_atom": 0.26, "unenhanced_sommerfeld_coefficient_mJ_per_K2_per_mol_of_atoms": 0.6, "density_g_per_cm3": 6.64, "volume_Å3_per_atom": 16.67, "magnetic_order": "none", "dimensions_of_bonding": 3, "is_polar": false, "nearest_neighbours_Å": {"Si–Si": 2.42, "Nb–Si": 2.66, "Zr–Si": 2.73}, "neighbours": {"Zr": "4 Si at 2.73 Å, 8 Nb at 3.10 Å and 2 Zr at 3.50 Å", "Nb": "6 Si (2 at 2.66 and 4 at 2.70 Å), 4 Zr at 3.10 Å and 1 Nb at 3.33 Å", "Si": "1 Si at 2.42 Å, 6 Nb (2 at 2.66 and 4 at 2.70 Å) and 2 Zr at 2.73 Å"}, "lowest_mixture_of_other_formulas": [{"formula": "Zr2Nb3Si4", "space_group": "P2_1/c", "share_of_atoms": 0.514, "formation_energy_eV_per_atom": -0.923, "structure_is_from": "Alexandria"}, {"formula": "ZrNbSi", "space_group": "Pnma", "share_of_atoms": 0.257, "formation_energy_eV_per_atom": -0.809, "structure_is_from": "OQMD"}, {"formula": "Nb5Si3", "space_group": "I4/mcm", "share_of_atoms": 0.229, "formation_energy_eV_per_atom": -0.738, "structure_is_from": "the Materials Project"}], "energy_above_that_mixture_meV_per_atom": 65}, "structure": {"cell": {"a": 6.904, "c": 3.498}, "sites": [["Zr", "2a", 0, 0, 0], ["Nb", "4h", 0.1708, 0.6708, 0.5], ["Si", "4g", 0.376, 0.876, 0]], "relaxed_in": "r²SCAN", "before_relaxation": {"source": "a calculated one from the Open Quantum Materials Database", "space_group": "P4/mbm", "cell": {"a": 6.929, "c": 3.503}, "sites": [["Zr", "2a", 0, 0, 0], ["Nb", "4h", 0.1705, 0.6705, 0.5], ["Si", "4g", 0.3754, 0.8754, 0]]}}, "notes_on_the_results": {"notes": ["No lower state came from starting with parallel spins.", "It has no gap, as the valence and conduction bands overlap, by at least 0.54 eV."]}, "run_times": {"relaxation_and_ground_state": ["The learned potential PET-MAD, first guess at the structure, which DFT may not use (10 atoms): 11 s on 4 vCPUs (Intel Xeon).", "r²SCAN single point, 5 runs (10 atoms): from 7 s (180 k-points, light settings) to 16 s (504 k-points) on 4 vCPUs (AMD EPYC), summing to 57 s.", "r²SCAN relaxation (10 atoms, 216 k-points, 5 steps): 16 s on 4 vCPUs (AMD EPYC).", "r²SCAN single point with band energies, 2 runs (10 atoms, 252 k-points): 7 s (bands at 148 k-points) and 12 s (bands at 440 k-points) on 16 vCPUs (AMD EPYC).", "r²SCAN single point with band energies, 2 runs (10 atoms, 252 k-points): 10 s (bands at 57 k-points) and 11 s (bands at 33 k-points) on 4 vCPUs (AMD EPYC).", "Together these used 12 vCPU-minutes."]}}